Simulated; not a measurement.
{"formula": "CuScS2", "space_group": "P3m1", "property": "orbital make-up of the electronic states", "method": {"name": "r²SCAN, with Löwdin's projections of the states", "program": "our DFT code", "known_error": "In our tests on 61 crystals, our DFT code and VASP agreed within 0.05 eV on a centre and 1 point on a share nine times in ten, but another choice of orbitals often changes a share by 10 to 60% of itself, and typically moves a centre by 0.1 eV, or by 0.3 for an early metal's d and 0.7 for a metal's p."}, "notes": ["Our DFT code projects the states on free atoms' orbitals, made orthogonal by Löwdin's method, and our own script averages over energy, so counts and shares are approximate.", "A shell's centre is the mean energy of the middle 80% of its filled states, over all its element's atoms, and its marks are the means around their 10% and 90% points. Its count includes its share of the bonds, so a formally empty shell has one too.", "Energies are from the valence-band top, and states are counted down to −12 eV, or −17 for Sc 3d and S 3p. A shell may have gaps between its marks, so its centre is a mean and needn't be a level. Weight in a distant band can pull a mark far out, and the centre too.", "The shares of the highest filled and the lowest empty state are means over any states that are degenerate with them. Those within 0.3 eV can differ, since a flatter band nearby can outweigh that state.", "The rest of the states lies in shells that aren't named, such as most elements' outer s, or in no orbital, as between the atoms. Most metals' empty p shells aren't projected on, so their neighbours' counts and shares take in part of that weight.", "The d shell of Sc is wide enough to take in part of the neighbours' states, so its weight in the filled states can be too high.", "The remaining notes are on the crystal's structure and ground state.", "r²SCAN puts Cu's and Ag's filled d levels too high, so such a compound's gap is typically 0.6 to 1.1 eV too narrow, and can close."], "structure": {"cell": {"a": 3.734, "c": 5.998}, "sites": [["Cu", "1a", 0, 0, 0], ["Sc", "1b", "1/3", "2/3", 0.3988], ["S", "1a", 0, 0, 0.6232], ["S", "1c", "2/3", "1/3", 0.1401]], "relaxed_in": "r²SCAN", "starting_structure": "a measured one from the Crystallography Open Database"}, "values": {"filled_shells": {"Cu 3d": {"electrons_per_atom": 9.7, "centre_eV": -2.2, "lower_mark_eV": -4.3, "upper_mark_eV": -1.0}, "Sc 3d": {"electrons_per_atom": 1.7, "centre_eV": null, "lower_mark_eV": null, "upper_mark_eV": -1.2}, "S 3p": {"electrons_per_atom": 4.9, "centre_eV": -3.76, "lower_mark_eV": -5.8, "upper_mark_eV": -1.2}}, "shares_within_0.3_eV_of_the_valence_band_top_percent": {"S 3p": 51, "Cu 3d": 42, "Sc 3d": 4, "the rest": 2}, "shares_within_0.3_eV_of_the_conduction_band_bottom_percent": {"Sc 3d": 77, "S 3p": 8, "Cu 3d": 6, "the rest": 9}, "shares_of_the_highest_filled_state_percent": {"S 3p": 57, "Cu 3d": 41, "Sc 3d": 1, "the rest": 1}, "shares_of_the_lowest_empty_state_percent": {"Sc 3d": 80, "S 3p": 6, "Cu 3d": 5, "the rest": 9}}, "ground_state": {"method": "r²SCAN", "program": "our DFT code", "energy_above_hull_meV_per_atom": 0, "magnetic_order": "none"}, "notes_on_the_results": {"notes": ["Part of Sc 3d lies far down, among the s bands, which pull its lower mark down to −10.0 eV, and can pull its centre too, which comes out at −3.53 eV, so neither is given as a value."]}, "run_times": {"this_property": ["Our DFT code, r²SCAN single point with density of states (4 atoms, 320 k-points, 2,890-point k-mesh for the density of states): 21 s on 4 vCPUs (Intel Xeon)."]}}